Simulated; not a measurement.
{"formula": "Ba2NiIr3Sn4", "space_group": "P-4m2", "property": "electric field gradients and quadrupole couplings", "method": {"name": "r²SCAN", "program": "our DFT code", "known_error": "These runs use's own PAW data, which differ from the ground state's."}, "notes": ["The gradients are for atoms at rest. Vzz is the tensor's principal value of largest size. A coupling is the size of eQVzz/h, for the isotope's tabulated quadrupole moment Q (Stone, IAEA, INDC(NDS)-0833, 2021). A site's number counts its element's sites in the structure's order.", "Spin–orbit coupling is left out, which can move the gradients at and beside Ir and Sn. In our tests it moved some heavy elements' by next to nothing, and Bi's in Bi₂Se₃ by over half."], "caution": "Some of these results are doubtful; see the notes after them.", "structure": {"cell": {"a": 4.664, "c": 10.668}, "sites": [["Ba", "2g", 0, 0.5, 0.2428], ["Ni", "1a", 0, 0, 0], ["Ir", "1b", 0.5, 0.5, 0], ["Ir", "2g", 0, 0.5, 0.6282], ["Sn", "1c", 0.5, 0.5, 0.5], ["Sn", "1d", 0, 0, 0.5], ["Sn", "2g", 0, 0.5, 0.8827]], "relaxed_in": "r²SCAN", "starting_structure": "a calculated one from the Alexandria database"}, "values": {"sites": {"Ba": {"Vzz_1e21_V_per_m2": 3.21, "asymmetry": 0.6, "isotope": "137Ba", "quadrupole_coupling_size_MHz": 18.3, "highest_NQR_line_MHz": 9.69}, "Ni": {"Vzz_1e21_V_per_m2": 1.86, "asymmetry": 0.0, "isotope": "61Ni", "quadrupole_coupling_size_MHz": 7.28, "highest_NQR_line_MHz": 3.64}, "Ir1": {"Vzz_1e21_V_per_m2": 10.4, "asymmetry": 0.0, "Vzz_axis": "along c", "isotope": "191Ir", "quadrupole_coupling_size_MHz": 205, "highest_NQR_line_MHz": 103}, "Ir2": {"Vzz_1e21_V_per_m2": -9.32, "asymmetry": 0.03, "Vzz_axis": "along c (towards a neighbouring Sn)", "isotope": "191Ir", "quadrupole_coupling_size_MHz": 184, "highest_NQR_line_MHz": 92.0}, "Sn1": {"Vzz_1e21_V_per_m2": -7.94, "asymmetry": 0.0}, "Sn2": {"Vzz_1e21_V_per_m2": -6.95, "asymmetry": 0.0}, "Sn3": {"Vzz_1e21_V_per_m2": 6.91, "asymmetry": 0.62}}}, "ground_state": {"method": "r²SCAN", "program": "our DFT code", "energy_above_hull_meV_per_atom": 55, "magnetic_order": "none"}, "notes_on_the_results": {"notes": ["By Löwdin's projections in our DFT code, Ir1's d orbitals hold 8.25 electrons, and dxy + dx²−y² − (dxz + dyz)/2 − dz² is −0.23, with z along the axis of Vzz; Ir2's d orbitals hold 8.25 electrons, and dxy + dx²−y² − (dxz + dyz)/2 − dz² is −0.02, with z along the axis of Vzz. These counts move charge from anions to cations, so they compare only between sites with like neighbours, and to about 0.03 electron. A positive imbalance makes Vzz more positive, but uneven p orbitals, which aren't counted, often outweigh it.", "The gradient at Ir1 and Ir2 is less sure than the known error says.", "The gradient at Ni is less sure than the known error says. In our repeats of gradients over 0.3 × 10²¹ V/m² that passed our other checks, our DFT code's and VASP's sizes differed by over a quarter at 17 of 48 sites of Ni, against 4% of the sites of most other elements.", "At Ba, Ni, Sn1, Sn2 and Sn3, a coarser mesh of k-points may change the gradient by up to a quarter, or by 0.04 × 10²¹ V/m² where it is small."]}, "run_times": {"this_property": ["Our DFT code, r²SCAN single point with electric field gradients (10 atoms, 1,690 k-points): 3.5 min on 4 vCPUs (Intel Xeon).", "Our DFT code, r²SCAN single point with electric field gradients on a coarser k-mesh as a check (10 atoms, 784 k-points): 91 s on 4 vCPUs (Intel Xeon).", "Our DFT code, r²SCAN single point (10 atoms, 384 k-points): 52 s on 4 vCPUs (AMD EPYC).", "Together these used 23 vCPU-minutes."]}}